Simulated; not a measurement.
{"formula": "BaS", "space_group": "Fm-3m", "property": "point defect", "of": {"defect": "O on S's site"}, "method": {"name": "HSE06 supercell at one k-point, with the atoms held where r²SCAN+rVV10 left them after a search in PBEsol, and corrected for its size", "program": "VASP 6.6.1, with our DFT code for the band gap and the permittivities, and pydefect 0.10.1 for the correction", "known_error": "This sort of defect wasn't checked systematically, but donors' levels deeper than 0.1 eV were 0.3 eV from measured ones on average, and anion vacancies' 0.5 eV; it binds localised holes less deeply than our study in r²SCAN, by up to 2 eV in the widest gaps."}, "notes": ["Charges from +4 to −2 were calculated, in a supercell of 54 atoms whose images lie 13.6 Å apart. There, at one mean-value k-point, away from Γ, VASP relaxed 23 defect structures with PBEsol, and then, with r²SCAN+rVV10, the best at each charge that the defect held. A relaxation stops, often at its first step in the second functional, once it is predicted to gain under 4 meV more in the first or 8 meV in the second, and that gain is counted. One that runs out of steps may have up to 50 meV left. The size correction (after Kumagai and Oba) uses a static permittivity of 12.7.", "The remaining notes are on the crystal's structure and ground state.", "The gap in r²SCAN+rVV10 is typically 20 to 30% too narrow, by our tests."], "caution": "Some of these results are doubtful; see the notes after them.", "values": {"host_band_gap_eV": 3.12, "stable_charges": [2, 0], "transition_levels": [{"charges": "+2/0", "above_valence_band_eV": 0.59, "below_conduction_band_eV": 2.53}]}, "structure": {"cell": {"a": 6.392}, "sites": [["Ba", "4a", 0, 0, 0], ["S", "4b", 0.5, 0.5, 0.5]], "relaxed_in": "r²SCAN+rVV10", "starting_structure": "a measured one from the Crystallography Open Database"}, "ground_state": {"method": "r²SCAN+rVV10", "program": "our DFT code", "energy_above_hull_meV_per_atom": 0, "magnetic_order": "none"}, "notes_on_the_results": {"notes": ["VASP then ran HSE06 on three of the defect's structures and on the perfect cell, with the atoms held. Those are the states that were stable in r²SCAN or might become so, and the hybrid hasn't tested any other charge. The valence-band top is the perfect cell's highest level, moved by r²SCAN's step from its k-point to the true top, and the gap of 3.1 eV is HSE06's by our DFT code.", "As the Fermi level rises through the gap, the defect's charge goes from +2 to 0. (+2/0) lies 0.59 eV above the valence-band top and 2.53 eV below the conduction-band bottom. It takes more than one electron at once (negative U), and there the charge +1 lies 0.44 eV higher. No negative state was found to be stable in the gap.", "Counting from the valence-band top, the study from r²SCAN+rVV10's energies, in the same gap, has (+2/+1) at 0.31 eV; (+1/0) at 0.44 eV. That study's energy at a charge of +1 isn't plain r²SCAN's, whose self-interaction tends to spread a carrier. The trapped hole's energy is taken from its orbital, as calculated in the same structure without that carrier.", "At a charge of 0, it has 3 Ba at 2.67 Å, where S had 6 Ba at 3.20 Å (of which 3 Ba are now 3.45 to 3.49 Å away), and lies 0.5 Å off the site. At a charge of +2, it has 1 S at 1.69 Å and 2 Ba at 2.53 Å, where S had 6 Ba at 3.20 Å (of which 4 Ba are now 4.32 to 5.71 Å away), and lies 2.8 Å off the site.", "With self-interaction taken out, the study in r²SCAN traps a hole 0.44 eV from the valence-band top, at a charge of +1. Methods can differ by half an eV or more on such a carrier, even on one structure.", "At a charge of +2 it has moved so far that it is really an interstitial beside a vacancy. An electron that might trap itself beside it wasn't sought. Only the nearest neighbours are listed, so longer bonds may be left out.", "HSE06 often makes so wide a gap too narrow, by a few tenths of an eV or, in the widest, by over 2 eV, so levels may lie further from one edge or both than is given, and one just inside the true gap may be missed."]}, "run_times": {"this_property": ["Our DFT code, r²SCAN single point, 2 runs (2 atoms): 4 s (5×5×5 k-mesh) and 4 s (8×8×8 k-mesh) on 4 vCPUs (AMD EPYC).", "Our DFT code, r²SCAN single point with band energies, 3 runs (2 atoms, 5×5×5 k-mesh): from 3 s (bands at 6 k-points) to 5 s (bands at 47 k-points) on 4 vCPUs (AMD EPYC), summing to 12 s.", "Our DFT code, HSE06 single point with band energies (2 atoms, 5×5×5 k-mesh, bands at 2 k-points): 10 s on 16 vCPUs (Intel Xeon).", "Our DFT code, r²SCAN single point with band energies (2 atoms, 7×7×7 k-mesh, bands at 4 k-points): 4 s on 4 vCPUs (Intel Xeon).", "Our DFT code, r²SCAN DFPT Γ-point phonons, permittivity and Born charges with their ground state (2 atoms, 6×6×6 k-mesh, further k-points of its own for the field's response): 11 s on 4 vCPUs (Intel Xeon).", "pydefect, finite-size charge corrections, 30 runs: 1 to 5 s each on 4 vCPUs, summing to 67 s.", "Its runs, timed or not, include those on the perfect crystal, and the semilocal search for the defect's structures."]}}